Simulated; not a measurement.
{"formula": "NiRuP4", "space_group": "P2/m", "property": "band gap", "method": {"name": "HSE06, without phonons or spin–orbit coupling", "program": "dft", "known_error": "In our tests HSE06 closed several narrow gaps, of up to 0.3 eV, and an optical one of 0.75 eV. A zero can also be false where the real crystal has a lower symmetry."}, "notes": ["The run keeps the crystal's symmetry, so it could miss a gap that needs orbitals or charges to order.", "An atomic sphere holds only a third to three quarters of a 4d or 5d ion's spin."], "caution": "The crystal's structure or ground state is in some doubt; see the notes after the results.", "values": {"band_gap_eV": 0.0, "sizes_of_the_largest_moments_within_atomic_spheres_μB": {"Ru": 0.33}}, "structure": {"cell": {"a": 4.844, "b": 3.1, "c": 5.71, "beta": 90.04}, "sites": [["Ni", "1a", 0, 0, 0], ["Ru", "1h", 0.5, 0.5, 0.5], ["P", "2m", 0.1663, 0, 0.6303], ["P", "2n", 0.3187, 0.5, 0.1198]], "relaxed_in": "r²SCAN", "starting_structure": "a guess, made by putting other elements into a structure that a learned potential had relaxed, and scaling its cell"}, "ground_state": {"method": "r²SCAN", "program": "dft", "energy_above_hull_meV_per_atom": 65, "band_gap_eV": 0.0, "magnetic_order": "ferromagnetic"}, "notes_on_the_results": {"notes": ["Neither spin has a gap at the Fermi level in HSE06.", "The remaining notes are on the crystal's structure and ground state.", "DFT often gives a metal weak moments that the real one lacks, so this one's may not be real."]}, "run_times": {"this_property": ["HSE06 single point with band energies (6 atoms, 180 k-points, bands at 10 k-points, spin-polarised): 27 s on 16 vCPUs (AMD EPYC)."]}}